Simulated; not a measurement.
{"material": "amorphous Si₇₄Mg₁₈Ti₈ oxide", "family": "silicate glasses and oxynitrides", "design": {"base": "Si", "second": "Ti", "second_percent": 8, "third": "Mg", "third_percent": 18, "fourth": null, "fourth_percent": 0, "nitrogen": 0}, "nominal_atomic_percent": {"Mg": 6.38, "O": 64.54, "Si": 26.24, "Ti": 2.84}, "method": "One cell of this glass, which learned potentials quenched from the melt and DFT then relaxed. One cell's values scatter about the glass's. Springs kept the hot anions from pairing. So fast a quench leaves more disorder than a real glass has, and the composition may really crystallise or unmix. VASP then calculated the cells in r²SCAN+rVV10 at one k-point, without spin. A cell counts as relaxed if no force is over 0.15 eV/Å. A learned potential proposes how the ions follow a strain or a field, and directions in which it slides are pinned. That can leave one cell's modulus a fifth too high. The moduli are Voigt's averages, an upper bound. Neighbours are counted within 1.32 times the cation's usual distance to its three nearest anions, and their means are over the cations. The mean bond length averages each kind of bond's median. The formation energy is from the elements' crystals and molecules, whose runs had their own cutoff and k-meshes, with no correction. The electrons' responses are plain r²SCAN's. The spectrum is of independent electrons on a finer mesh, with the empty bands raised by HSE06's shift. Tauc's line is fitted where α is 30,000 to 100,000 per cm, and no gap is given where it ends well below the cells' lowest transitions. The index is at 633 nm, from ε∞ in a finite field, with that spectrum's dispersion.", "check_against_measurements": {"summary": "Against measurements on dense films and bulk glasses of oxides and oxynitrides, this method's mean error, and its root-mean-square error in a change, were: density 1% low and 5% (45 cases); Young's modulus 18% low and 21% (29 cases); index 1% high and 3% (34 cases); dielectric constant κ 3% low and 37% (76 cases); Tauc gap 13% low and 23% (31 cases, and 1 with no value). Over amorphous materials of all sorts, they were 1% high and 2% for 50 bond lengths, and 1% high and 13% for 53 coordination numbers. No formation energy or thermal conductivity was compared.", "properties": {"density": {"bar": "met", "least_change_taken_as_resolved": "12%"}, "Young's modulus": {"bar": "missed, with an error in a change of 21% (23% among films), against a bar of 11% and 64% for predicting no change", "least_change_taken_as_resolved": "26%"}, "refractive index": {"bar": "missed, with an error in a change of 4.1% among films, against a bar of 3.5% and 19% for predicting no change", "least_change_taken_as_resolved": "7%"}, "dielectric constant κ": {"bar": "missed, with an error in a change of 37% (45% among films), against a bar of 15% and 90% for predicting no change", "least_change_taken_as_resolved": "57%"}, "Tauc gap": {"bar": "missed, with an error in a change of 23%, against a bar of 9% and 39% for predicting no change", "least_change_taken_as_resolved": "26%"}, "mean bond length": {"bar": "missed, with an error in a change of 2.7% among films, against a bar of 2% and 22% for predicting no change", "least_change_taken_as_resolved": "4%"}, "mean coordination number": {"bar": "missed, with an error in a change of 13% (15% among films), against a bar of 10% and 69% for predicting no change", "least_change_taken_as_resolved": "17%"}}}, "atoms_in_the_cell": {"Mg": 7, "O": 65, "Si": 26, "Ti": 3}, "density_g_per_cm3": 2.606, "youngs_modulus_gpa": 71.469, "mean_coordination": 4.111, "mean_bond_length_angstrom": 1.729, "formation_energy_ev_per_atom": -2.949, "static_dielectric_constant": 5.953, "refractive_index": 1.591, "tauc_gap_ev": 4.839, "bulk_modulus_gpa": 46.778, "shear_modulus_gpa": 28.694, "electronic_dielectric_constant": 2.487, "hse06_gap_between_levels_at_gamma_ev": 3.478, "failures": [], "structure_from_the_learned_potential": {"cubic_cell_side_angstrom": 11.04, "positions_angstrom": {"Mg": [[3.756, 11.017, 9.676], [2.678, 2.18, 8.291], [10.006, 3.099, 8.918], [9.974, 1.032, 3.981], [10.502, 8.604, 6.123], [7.616, 10.535, 5.304], [4.971, 1.849, 6.086]], "O": [[4.533, 5.253, 0.485], [8.907, 8.92, 5.005], [0.821, 10.78, 3.76], [2.433, 0.22, 8.166], [9.694, 0.756, 1.936], [5.621, 10.952, 5.686], [3.538, 0.337, 4.08], [6.467, 3.523, 8.246], [7.722, 4.63, 5.188], [9.029, 4.209, 2.269], [7.864, 0.608, 3.711], [5.587, 2.824, 4.531], [3.361, 4.153, 4.057], [4.122, 4.604, 8.898], [4.046, 7.051, 2.439], [1.001, 3.125, 9.01], [9.499, 6.363, 4.353], [10.029, 6.937, 0.595], [10.083, 9.49, 0.633], [0.97, 8.39, 5.065], [2.07, 8.55, 8.113], [10.834, 5.115, 10.062], [4.751, 1.554, 8.15], [2.916, 1.617, 10.41], [1.163, 7.473, 10.341], [2.234, 5.005, 10.595], [9.829, 0.883, 8.369], [9.273, 3.002, 10.715], [8.588, 7.996, 2.473], [0.472, 0.572, 10.971], [2.834, 9.541, 10.452], [10.039, 3.066, 4.637], [7.284, 1.093, 8.669], [0.996, 3.032, 0.603], [0.376, 1.812, 6.526], [8.483, 9.651, 8.492], [0.4, 10.198, 6.971], [9.872, 3.894, 7.171], [8.8, 0.312, 10.641], [2.483, 9.08, 2.878], [4.731, 9.002, 4.161], [4.614, 2.998, 1.991], [7.288, 10.032, 1.398], [7.801, 7.683, 10.117], [5.575, 10.49, 10.267], [2.211, 0.967, 1.841], [1.135, 4.157, 5.647], [3.618, 7.075, 9.735], [3.124, 9.854, 6.103], [5.688, 5.631, 6.887], [6.28, 6.949, 1.019], [5.649, 2.487, 10.472], [6.193, 5.936, 9.427], [7.037, 7.225, 4.596], [0.055, 8.352, 2.665], [7.285, 2.638, 1.39], [8.036, 7.263, 7.352], [5.731, 0.773, 1.505], [9.391, 0.329, 5.817], [3.183, 2.649, 6.309], [1.671, 2.157, 4.111], [10.056, 7.467, 8.931], [4.725, 9.391, 1.552], [7.795, 5.07, 0.156], [5.627, 5.074, 2.93]], "Si": [[2.409, 3.299, 5.065], [5.783, 10.272, 0.76], [2.45, 8.238, 9.702], [3.66, 5.536, 10.187], [8.528, 8.006, 8.717], [4.286, 10.278, 5.06], [8.527, 7.674, 4.049], [1.022, 4.02, 10.343], [1.082, 9.077, 3.663], [5.671, 2.326, 1.018], [4.011, 8.624, 2.749], [10.138, 0.051, 0.521], [4.839, 3.723, 3.482], [2.074, 9.972, 7.337], [6.021, 2.09, 8.936], [10.805, 6.741, 10.221], [7.025, 6.399, 10.733], [9.936, 8.204, 1.581], [8.515, 0.152, 9.071], [10.855, 3.313, 6.094], [8.463, 3.747, 0.792], [2.118, 0.772, 3.423], [5.617, 4.905, 8.336], [1.713, 1.557, 0.407], [10.526, 0.534, 6.921], [5.118, 6.073, 1.757]], "Ti": [[7.194, 6.151, 6.044], [7.746, 0.643, 2.002], [9.094, 4.575, 4.036]]}}, "structure_relaxed_by_dft": {"cubic_cell_side_angstrom": 10.991, "positions_angstrom": {"Mg": [[3.788, 10.984, 9.572], [2.642, 2.159, 8.236], [9.951, 3.09, 8.883], [9.911, 1.024, 3.972], [10.384, 8.513, 6.109], [7.569, 10.534, 5.308], [4.936, 1.825, 6.054]], "O": [[4.565, 5.203, 0.453], [8.822, 8.933, 4.96], [0.816, 10.745, 3.789], [2.403, 0.208, 8.109], [9.644, 0.741, 1.941], [5.598, 10.892, 5.687], [3.527, 0.332, 4.095], [6.433, 3.501, 8.15], [7.674, 4.547, 5.113], [9.021, 4.203, 2.256], [7.822, 0.653, 3.716], [5.559, 2.784, 4.498], [3.367, 4.194, 4.057], [4.105, 4.591, 8.823], [4.013, 6.995, 2.408], [0.989, 3.091, 8.975], [9.413, 6.366, 4.428], [9.991, 6.88, 0.614], [10.01, 9.434, 0.611], [0.927, 8.33, 5.078], [2.038, 8.487, 8.099], [10.8, 5.09, 10.015], [4.712, 1.515, 8.125], [2.929, 1.601, 10.362], [1.186, 7.449, 10.36], [2.244, 4.966, 10.559], [9.803, 0.89, 8.354], [9.23, 2.97, 10.682], [8.512, 7.93, 2.452], [0.467, 0.555, 10.919], [2.866, 9.529, 10.398], [10.009, 3.04, 4.621], [7.258, 1.095, 8.59], [1.009, 3.001, 0.62], [0.4, 1.811, 6.514], [8.471, 9.612, 8.418], [0.37, 10.129, 6.941], [9.813, 3.897, 7.141], [8.735, 0.309, 10.597], [2.454, 9.02, 2.897], [4.727, 8.944, 4.133], [4.554, 2.99, 1.98], [7.236, 9.997, 1.436], [7.779, 7.664, 10.055], [5.597, 10.43, 10.196], [2.207, 0.929, 1.843], [1.126, 4.176, 5.63], [3.628, 7.05, 9.703], [3.109, 9.755, 6.08], [5.678, 5.624, 6.806], [6.249, 6.949, 0.997], [5.653, 2.501, 10.407], [6.195, 5.914, 9.34], [6.957, 7.187, 4.572], [0.012, 8.35, 2.677], [7.227, 2.652, 1.407], [8.088, 7.222, 7.276], [5.674, 0.774, 1.465], [9.336, 0.365, 5.809], [3.178, 2.673, 6.299], [1.695, 2.183, 4.089], [10.051, 7.449, 8.909], [4.676, 9.352, 1.538], [7.749, 5.053, 0.151], [5.644, 5.043, 2.898]], "Si": [[2.409, 3.33, 5.051], [5.747, 10.22, 0.751], [2.455, 8.211, 9.682], [3.659, 5.503, 10.129], [8.523, 7.968, 8.66], [4.273, 10.203, 5.052], [8.443, 7.664, 4.035], [1.024, 3.988, 10.311], [1.055, 9.038, 3.685], [5.619, 2.333, 1.003], [3.978, 8.567, 2.734], [10.079, 0.045, 0.518], [4.824, 3.716, 3.465], [2.04, 9.895, 7.3], [5.994, 2.084, 8.873], [10.784, 6.712, 10.197], [6.994, 6.384, 10.665], [9.868, 8.161, 1.578], [8.477, 0.153, 9.021], [10.815, 3.307, 6.08], [8.416, 3.736, 0.797], [2.115, 0.777, 3.428], [5.597, 4.894, 8.252], [1.721, 1.523, 0.408], [10.487, 0.536, 6.902], [5.112, 6.041, 1.735]], "Ti": [[7.205, 6.091, 5.978], [7.693, 0.663, 2.01], [9.082, 4.557, 4.023]]}}, "run_times": ["melt and quench on the learned potential PET-MAD-S 1.6 (with VASP's single points, to correct its pressure), 6 runs (99 to 101 atoms): 6,391 to 7,716 s each on 4 vCPUs (AMD EPYC).", "r²SCAN+rVV10 relaxation in VASP, 6 runs (99 to 101 atoms): 350 to 1,284 s each on 16 vCPUs (AMD EPYC, Intel Xeon).", "r²SCAN response to a field in VASP, 4 runs (99 to 101 atoms): 1,536 to 3,238 s each on 16 vCPUs (AMD EPYC).", "r²SCAN+rVV10 force constants in VASP, 4 runs (99 to 101 atoms): 795 to 935 s each on 16 vCPUs (AMD EPYC, Intel Xeon).", "r²SCAN+rVV10 elastic constants in VASP, 6 runs (99 to 101 atoms): 700 to 1,388 s each on 16 vCPUs (AMD EPYC, Intel Xeon).", "HSE06 levels in VASP, 4 runs (99 to 101 atoms): 151 to 255 s each on 16 vCPUs (AMD EPYC, Intel Xeon).", "r²SCAN optical spectrum in VASP, 4 runs (99 to 101 atoms): 495 to 889 s each on 16 vCPUs (AMD EPYC).", "r²SCAN response to a field in VASP (again, by damped steps, as the Born charges had missed their sum rule), 2 runs (101 atoms): 1,793 to 2,005 s each on 16 vCPUs (AMD EPYC)."]}